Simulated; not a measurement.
{"material": "amorphous Si₆₉Zr₂₄B₇ oxide", "nominal_atomic_percent": {"B": 2.36, "O": 66.27, "Si": 23.27, "Zr": 8.09}, "how_its_cells_were_made": "The learned potential PET-MAD-S 1.6 cooled 6 melts of about 99 atoms (starting temperature 4100 to 4500 K) at 110 to 120 K/ps, with its pressure corrected to DFT's, to 45% of their starting temperature, and then to 300 K in a few ps. VASP, in r²SCAN+rVV10 without spin, then relaxed each glass's atoms and volume at 0 K. Springs kept the hot anions from pairing. So fast a quench leaves more disorder than a real glass has, and the composition may really crystallise or unmix.", "cell": "Number 3 of 6. One cell's values scatter about the glass's.", "atoms_in_the_cell": {"B": 2, "O": 65, "Si": 23, "Zr": 8}, "structure": {"method": "A learned potential's quench, last relaxed in r²SCAN+rVV10 by our DFT code.", "cubic_cell_side_angstrom": 11.408, "positions_angstrom": {"B": [[0.52, 10.39, 2.15], [1.1, 4.88, 2.87]], "O": [[3.21, 2.47, 8.05], [5.15, 3.15, 6.36], [4.2, 10.43, 1.59], [9.57, 4.69, 7.62], [6.22, 10.62, 3.14], [0.4, 11.15, 1.02], [10.1, 9.72, 7.7], [7.48, 1.44, 10.32], [6.46, 9.91, 0.41], [10.33, 6.83, 8.97], [9.61, 8.49, 0.06], [7.28, 1.64, 5.45], [1.83, 10.02, 2.43], [1.62, 3.72, 2.37], [3.28, 4.93, 7.11], [4.24, 4.59, 2.51], [5.58, 3.09, 11.13], [5.81, 5.72, 4.6], [0.64, 5.11, 6.73], [4.95, 0.76, 10.03], [3.48, 9.78, 7.8], [9.86, 1.06, 9.24], [0.46, 7.84, 4.19], [0.46, 0.22, 7.71], [8.86, 7.62, 2.43], [5.09, 9.62, 5.49], [8.03, 7.84, 9.24], [5.28, 5.58, 11.15], [7.5, 4.15, 5.82], [6.09, 9.6, 8.09], [5.99, 0.94, 1.11], [2.36, 3.87, 10.89], [0.81, 1.98, 9.78], [6.98, 8.38, 4.14], [4.84, 0.3, 7.11], [2.49, 8.83, 0.19], [6.61, 5.4, 2.11], [5.04, 4.21, 8.81], [2.2, 7.05, 6.01], [0.59, 6.3, 11.04], [2.95, 7.52, 3.52], [0.57, 8.54, 9.63], [0.19, 10.12, 5.53], [3.06, 1.5, 1.07], [11.18, 3.85, 0.1], [9.67, 0.43, 6.15], [0.41, 4.48, 9.13], [11.14, 2.64, 7.45], [7.68, 0.66, 7.81], [7.37, 4.76, 9.77], [8.41, 6.31, 4.68], [9.52, 5.9, 0.53], [1.81, 6.68, 8.59], [4.96, 7.46, 1.52], [9.51, 8.72, 4.72], [1.51, 5.4, 4.06], [8.3, 10.39, 9.77], [7.49, 10.54, 5.54], [10.9, 10.03, 2.96], [2.5, 10.87, 9.97], [4.62, 8.34, 9.96], [0.19, 5.6, 2.12], [7.1, 6.4, 6.99], [6.05, 3.27, 3.83], [7.28, 7.23, 0.32]], "Si": [[5.8, 10.8, 1.57], [0.89, 3.52, 10.36], [6.01, 6.39, 0.96], [8.45, 7.75, 3.97], [7.17, 5.71, 5.53], [5.64, 4.76, 3.27], [4.94, 10.08, 7.06], [11.08, 4.23, 7.67], [8.04, 0.47, 6.24], [4.18, 3.67, 7.56], [6.01, 1.51, 10.99], [11.25, 1.47, 8.56], [6.42, 9.84, 4.56], [11.05, 5.39, 0.61], [11.0, 9.18, 4.34], [6.46, 3.01, 5.39], [0.44, 6.9, 9.54], [8.32, 0.53, 9.28], [5.85, 4.41, 10.18], [2.01, 5.9, 7.11], [10.79, 10.8, 6.75], [8.84, 7.35, 0.86], [1.78, 6.96, 4.44]], "Zr": [[9.79, 8.9, 9.49], [8.32, 5.94, 8.49], [6.49, 9.01, 9.97], [3.19, 3.41, 1.26], [3.39, 8.55, 1.93], [3.59, 0.61, 8.58], [2.77, 8.86, 9.56], [2.36, 11.13, 0.61]]}}, "density": {"method": "The volume that VASP's r²SCAN+rVV10 gave after the learned potential's quench.", "known_error": "It was 4% from the measured density (root mean square) in 45 oxide glasses and dense films.", "g_per_cm3": 2.73}, "thermal_conductivity": {"method": "Calculated by the harmonic theory of Allen and Feldman, in r²SCAN+rVV10 without spin, by our plane-wave PAW DFT code. That relaxed the cell's atoms again at its volume, to 0.003 eV/Å, and found its force constants by perturbation theory, at 500 eV and Γ. They were interpolated to 4×4×4 wavevectors, with the long-ranged forces of the Born charges. A mode's diffusivity sums its couplings to the others by the heat flux, and we gave that sum's delta function a Gaussian's standard deviation of 1.4 meV, which is four spacings of the lower half of the modes. The modes have Bose–Einstein statistics, and the structure is frozen at every temperature. Anharmonicity, the long free paths of sound waves, any electrons' heat and a film's interfaces are left out.", "known_error": "It usually reads low, and it failed its check on films. For about 55 bulk oxide glasses at room temperature, it gave a median 0.8 of the measured value, and 0.65 to 1.1 for eight in ten. About a quarter of those were measured as diffusivities, which we multiplied by our own heat capacities. For 19 oxide and nitride films the median was 0.8 too, but that range was 0.5 to 1.6, and it predicted the changes between one laboratory's films no better than assuming none. In–Zn and In–Ga–Zn oxides read 0.45 to 0.75, and no oxide of Hf or Zr could be checked. Other temperatures are nearly unchecked, and the cold values can be much lower still, as Si₃N₄'s was at 100 K.", "at_300_k_w_per_m_k": 0.708, "along_x_y_and_z_at_300_k_w_per_m_k": [0.611, 0.703, 0.811], "by_temperature_w_per_m_k": {"100 K": 0.372, "150 K": 0.502, "200 K": 0.592, "250 K": 0.658, "300 K": 0.708, "400 K": 0.778, "500 K": 0.823, "600 K": 0.852}}, "dielectric_response": {"method": "Perturbation theory in r²SCAN+rVV10 by our DFT code, on a shifted 2×2×2 mesh, with the ions' part from the harmonic modes at Γ. One soft mode can dominate that part in a cell.", "known_error": "These weren't themselves checked against measurements. In 356 oxide cells both constants were a median 2% above those of a method in VASP, whose static constant erred by about 25% against measured oxides. That one was 1.6 to 1.8 times too high for five of nine films with much La or Zr, and only 0.4 to 0.6 of the four highest measured constants, those of Nb₂O₅, SrTa₂O₆, LaLuO₃ and a bismuth borate.", "electronic_dielectric_constant": 2.49, "static_dielectric_constant": 5.61, "mean_born_charges_e": {"B": 2.22, "O": -1.78, "Si": 3.34, "Zr": 4.29}}, "run_times": ["r²SCAN+rVV10 relaxation, perturbation theory with a field and Allen–Feldman sums in our DFT code (98 atoms): 454 s on 16 vCPUs (AMD EPYC)."]}